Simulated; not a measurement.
{"formula": "Ni6Cu5Ga", "space_group": "Immm", "property": "electric field gradients and quadrupole couplings", "method": {"name": "r²SCAN", "program": "our DFT code", "known_error": "In our tests on 74 crystals, none a known magnet or with a U, 83 quadrupole couplings lay typically 10% from the measured ones, but small ones can be far off, and in four salts with nearly degenerate d orbitals Fe's Mössbauer splittings were mostly 1.6 to 3 times too large."}, "notes": ["The gradients are for atoms at rest. Vzz is the tensor's principal value of largest size. A coupling is the size of eQVzz/h, for the isotope's tabulated quadrupole moment Q (Stone, IAEA, INDC(NDS)-0833, 2021). A site's number counts its element's sites in the structure's order.", "The gradients are those of the magnetic state, whose order, uneven filling of the orbitals or slight distortion can give a site a gradient or an asymmetry that the structure's symmetry forbids. Where it makes a site's atoms differ, the largest is given. An NQR line leaves out the hyperfine field of that order, which would split it."], "caution": "Some of these results are doubtful; see the notes after them.", "values": {"sites": {"Ni1": {"Vzz_1e21_V_per_m2": 1.57, "asymmetry": 0.87, "isotope": "61Ni", "quadrupole_coupling_size_MHz": 6.15, "highest_NQR_line_MHz": 3.44}, "Ni2": {"Vzz_1e21_V_per_m2": 1.22, "asymmetry": 0.32, "isotope": "61Ni", "quadrupole_coupling_size_MHz": 4.76, "highest_NQR_line_MHz": 2.42}, "Cu1": {"Vzz_1e21_V_per_m2": -0.38, "asymmetry": 0.42, "Vzz_axis": "along b", "isotope": "63Cu", "quadrupole_coupling_size_MHz": 2.02, "highest_NQR_line_MHz": 1.04}, "Cu2": {"Vzz_1e21_V_per_m2": -0.21, "asymmetry": 0.01, "Vzz_axis": "along b", "isotope": "63Cu", "quadrupole_coupling_size_MHz": 1.13, "highest_NQR_line_MHz": 0.565}, "Cu3": {"Vzz_1e21_V_per_m2": -1.49, "asymmetry": 0.26, "Vzz_axis": "along b", "isotope": "63Cu", "quadrupole_coupling_size_MHz": 7.95, "highest_NQR_line_MHz": 4.02}, "Ga": {"Vzz_1e21_V_per_m2": -2.56, "asymmetry": 0.05, "isotope": "69Ga", "quadrupole_coupling_size_MHz": 10.6, "highest_NQR_line_MHz": 5.29}}}, "structure": {"cell": {"a": 3.597, "b": 6.836, "c": 10.76}, "sites": [["Ni", "4g", 0, 0.2536, 0], ["Ni", "8l", 0, 0.248, 0.3335], ["Cu", "2b", 0, 0.5, 0.5], ["Cu", "4i", 0, 0, 0.1645], ["Cu", "4j", 0.5, 0, 0.328], ["Ga", "2c", 0.5, 0.5, 0]], "relaxed_in": "r²SCAN", "starting_structure": "a calculated one from the Alexandria database"}, "ground_state": {"method": "r²SCAN", "program": "our DFT code", "energy_above_hull_meV_per_atom": 61, "magnetic_order": "antiferromagnetic", "kind_of_order_is_decided_in_this_method": false}, "notes_on_the_results": {"notes": ["At Cu2, a coarser mesh of k-points changes the gradient by 6%.", "By Löwdin's projections, Cu1's d orbitals hold 9.75 electrons, and dxy + dx²−y² − (dxz + dyz)/2 − dz² is +0.01, with z along the axis of Vzz; Cu2's d orbitals hold 9.75 electrons, and dxy + dx²−y² − (dxz + dyz)/2 − dz² is +0.01, with z along the axis of Vzz; Cu3's d orbitals hold 9.73 electrons, and dxy + dx²−y² − (dxz + dyz)/2 − dz² is 0.00, with z along the axis of Vzz. These counts move charge from anions to cations, so they compare only between sites with like neighbours, and to about 0.03 electron. A positive imbalance makes Vzz more positive, but uneven p orbitals, which aren't counted, often outweigh it.", "The gradient at Ni1 and Ni2 is less sure than the known error says. In our repeats of gradients over 0.3 × 10²¹ V/m² that passed our other checks, our DFT code's and VASP's sizes differed by over a quarter at 17 of 48 sites of Ni and 12 of 44 of Ir, against 4% of all others.", "At Ni1, Ni2 and Ga, a coarser mesh of k-points may change the gradient by up to a quarter, or by 0.04 × 10²¹ V/m² where it is small.", "Where the asymmetry is near 1, Vzz's sign and axis say little.", "The remaining notes are on the crystal's structure and ground state.", "The magnetic order is undecided, since the lowest states are too close to rank with confidence. DFT often gives a metal weak moments that the real one lacks, so this one's may not be real."]}, "run_times": {"this_property": ["Our DFT code, r²SCAN single point with electric field gradients, 2 runs (24 atoms, spin-polarised): 2.3 min (336 k-points) and 3.9 min (720 k-points) on 16 vCPUs (AMD EPYC).", "Our DFT code, r²SCAN single point (24 atoms, 360 k-points, spin-polarised): 3.3 min on 16 vCPUs (AMD EPYC).", "Together these used 2.5 vCPU-hours."]}}